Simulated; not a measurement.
{"formula": "MgMnNi4", "space_group": "F-43m", "property": "Bader charges", "method": {"name": "r²SCAN, with Bader's analysis of the density", "program": "our DFT code", "known_error": "In our tests on over 100 crystals, our DFT code's and VASP's mean charges of an element differed by 0.01 e in the median, and by about 0.3 e at most, in perchlorates, where our DFT code's match a calculation with all the electrons."}, "notes": ["A Bader charge is not an oxidation state: in a salt it's usually smaller, and in an alloy it also counts how the atoms share the space.", "Our own script averages the atoms' charges, and gives any maximum of the density on a bond between two like atoms of a non-metal or metalloid to those atoms.", "Electrons between the atoms, as in an electride, count as an atom's unless the density has a maximum there.", "The remaining notes are on the crystal's structure and ground state.", "r²SCAN can give a metal moments that are too large, or that the real one lacks, and can choose the wrong order."], "structure": {"cell": {"a": 6.675}, "sites": [["Mg", "4a", 0, 0, 0], ["Mn", "4c", 0.25, 0.25, 0.25], ["Ni", "16e", 0.625, 0.625, 0.625]], "relaxed_in": "r²SCAN", "starting_structure": "a calculated one from the Alexandria database"}, "values": {"mean_charges_e": {"Mg": 1.61, "Mn": 0.6, "Ni": -0.55}, "mean_basin_volumes_Å3": {"Mg": 5.3, "Mn": 13.1, "Ni": 14.0}}, "ground_state": {"method": "r²SCAN", "program": "our DFT code", "energy_above_hull_meV_per_atom": 36, "magnetic_order": "ferromagnetic"}, "run_times": {"this_property": ["Our DFT code, r²SCAN single point with Bader charges (6 atoms, 11×11×11 k-mesh, spin-polarised): 49 s on 4 vCPUs (AMD EPYC)."]}}